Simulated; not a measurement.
{"formula": "MgMnGe2O6", "space_group": "C2/c", "property": "lattice thermal conductivity", "of": {"temperature_K": 600}, "method": {"name": "the phonons' Boltzmann equation with three-phonon, four-phonon and isotope scattering but none by spins, and wave-like tunnelling between branches, on forces from r²SCAN+U", "program": "The DFT code, phono3py 4.13 and FourPhonon 1.3, with our own scripts for the force constants", "known_error": "In our test of r²SCAN near 300 K on 44 crystals that are bonded in three dimensions, it lay typically 13% above single crystals' measured values and 50% above polycrystals', and one in ten was off by a factor of 2. None of those was a metal or a magnet, or held hydrogen."}, "notes": ["The crystal is taken as perfectly ordered, and any mixing of its elements on one kind of site, as in a solid solution, would usually lower the conductivity, and greatly if their masses differ widely.", "The conductivity is a mean over directions, for the perfect lattice as it is at 0 K, whether or not that survives to this temperature.", "The force constants were fitted to the forces in 36 randomly displaced supercells, with Born charges found by perturbation theory with PBEsol+U, on the crystal as relaxed in that, with a U of 3.9 eV on Mn.", "The strongest bonds set the cubic forces' share, which says little of a loosely held atom.", "The carriers' medians are weighted by the heat that each mode carries, and that of the free path needn't be the product of the other two. These medians follow whichever modes still carry the heat, so more scattering can raise them.", "Branches are counted from the lowest at each wavevector.", "The phonons' mesh has 350 wavevectors, and a listed mode's share of the heat is that of all its equivalent wavevectors together. The modes nearest Γ also stand for the longer waves that the mesh misses, so their shares, and those of the lowest frequencies, depend on the mesh.", "Tunnelling between branches is in the conductivity, and is left out of the shares of the heat and of the medians.", "The heat capacity and the diffusivity too are the vibrations' alone.", "Wavevectors q are in the reciprocal axes of the conventional cell.", "The remaining notes are on the crystal's structure and ground state.", "In our tests on oxides of divalent Mn or Ni, the gap in r²SCAN with a U was mostly too narrow, by up to 1.8 eV.", "r²SCAN+U can choose the wrong magnetic order, or give one to a crystal that really has none."], "values": {"conductivity_W_per_m_K": 3.8, "conductivity_by_axis_W_per_m_K": {"a": 3.4, "b": 3.0, "c": 4.7}, "principal_conductivities_W_per_m_K": [3.0, 3.3, 5.2], "isotopically_pure_conductivity_W_per_m_K": 3.8, "conductivity_in_100_nm_grains_W_per_m_K": 3.0, "conductivity_by_axis_within_one_100_nm_grain_W_per_m_K": {"a": 2.8, "b": 2.3, "c": 3.9}, "frequency_below_which_heat_is_carried_in_100_nm_grains_cm-1": {"50%": 82, "90%": 256}, "percent_of_heat_by_the_lowest_three_branches_in_100_nm_grains": 68, "lattice_thermal_diffusivity_mm2_per_s": 1.1, "isochoric_heat_capacity_MJ_per_m3_K": 3.32, "heat_carriers": {"median_free_path_nm": 20, "median_speed_km_per_s": 3.3, "median_lifetime_ps": 5.0, "percent_of_heat_capacity_that_carries_half_the_heat": 0.54}, "frequency_below_which_heat_is_carried_cm-1": {"50%": 71, "90%": 220}, "percent_of_heat_by_frequency_cm-1": {"0 to 50": 30, "50 to 100": 40, "100 to 150": 14, "150 to 200": 4, "200 to 250": 4, "250 to 300": 3, "300 to 350": 1, "over 350": 4}, "percent_of_heat_by_branch": {"1": 22, "2": 32, "3": 21, "4": 3, "5": 3, "6": 2, "7 to 60": 17}, "modes_that_carry_the_most_heat": [{"branch": 2, "at": "q = (0, 1/5, 0)", "equivalent_wavevectors": 2, "frequency_cm-1": 31, "speed_km_per_s": 4.2, "lifetime_ps": 48, "percent_of_heat": 4.7}, {"branch": 3, "at": "q = (1/5, 0, 0)", "equivalent_wavevectors": 2, "frequency_cm-1": 48, "speed_km_per_s": 6.7, "lifetime_ps": 15, "percent_of_heat": 3.4}, {"branch": 3, "at": "q = (0, 0, 1/7)", "equivalent_wavevectors": 2, "frequency_cm-1": 67, "speed_km_per_s": 7.0, "lifetime_ps": 9.2, "percent_of_heat": 3.1}, {"branch": 1, "at": "q = (1/5, 1/5, 0)", "equivalent_wavevectors": 4, "frequency_cm-1": 34, "speed_km_per_s": 3.2, "lifetime_ps": 30, "percent_of_heat": 3.0}, {"branch": 2, "at": "q = (0, 0, 1/7)", "equivalent_wavevectors": 2, "frequency_cm-1": 37, "speed_km_per_s": 3.9, "lifetime_ps": 26, "percent_of_heat": 2.9}, {"branch": 3, "at": "q = (0, 1/5, 1/7)", "equivalent_wavevectors": 4, "frequency_cm-1": 81, "speed_km_per_s": 6.2, "lifetime_ps": 6.2, "percent_of_heat": 2.6}, {"branch": 2, "at": "q = (0, 1/5, 1/7)", "equivalent_wavevectors": 4, "frequency_cm-1": 43, "speed_km_per_s": 3.6, "lifetime_ps": 15, "percent_of_heat": 2.2}, {"branch": 3, "at": "q = (0, 1/5, 0)", "equivalent_wavevectors": 2, "frequency_cm-1": 44, "speed_km_per_s": 5.8, "lifetime_ps": 11, "percent_of_heat": 2.1}], "heat_capacity_weighted_anharmonic_linewidth_percent_of_frequency": 3.4, "cubic_forces_at_classical_thermal_displacements_percent_of_harmonic": 22, "four_phonon_percent_of_heat_carrying_phonons_scattering": 9, "tunnelling_percent_of_conductivity": 17}, "structure": {"cell": {"a": 9.798, "b": 9.049, "c": 5.253, "beta": 102.38}, "sites": [["Mg", "4e", 0, 0.0927, 0.25], ["Mn", "4e", 0, 0.7244, 0.25], ["Ge", "8f", 0.2037, 0.4061, 0.2868], ["O", "8f", 0.1146, 0.0865, 0.6299], ["O", "8f", 0.1216, 0.2536, 0.1312], ["O", "8f", 0.1415, 0.4382, 0.5805]], "relaxed_in": "r²SCAN+U (U = 1.7 eV on Mn)", "starting_structure": "a guess, made by putting other elements into another crystal's structure, and relaxing or resizing it with learned potentials"}, "ground_state": {"method": "r²SCAN+U", "program": "dft", "energy_above_hull_meV_per_atom": 0, "magnetic_order": "antiferromagnetic"}, "notes_on_the_results": {"notes": ["The direction of the lowest principal value lies along b.", "The forces are those of the antiferromagnetic state that was calculated, at 0 K. Its spins then have less symmetry than the crystal, so the fit averages the force constants over their domains, and misses the harmonic forces by 0.3%. Heat that the spins carry is left out, and so is their scattering of phonons. That scattering would lower the lattice's part, above all where the spins are disordered. In our test at 300 K, MnF₂, MnO and MnTe, and NiO and Fe₂O₃ with a U, came out at 0.7 to 1.4 times their measured conductivities, but Cr₂O₃ at 3.4 times.", "The conductivity would be 9% higher without four-phonon scattering, and unchanged in the relaxation-time approximation.", "Our own correction for the longest sound waves, which phono3py's mesh samples poorly, gives 14% of the conductivity.", "The grains' walls are taken to scatter every phonon. The conductivity in grains includes 0.64 W/(m K) of tunnelling, which was calculated again with the walls' scattering added to the modes' widths. The values by axis within one grain include tunnelling.", "Tunnelling isn't calculated again for the mean values without four-phonon scattering and with one isotope of each element, but is held at 0.64 W/(m K).", "By the fitted force constants, the lowest optical mode at Γ is 99 cm⁻¹, with 50% of its kinetic energy on Ge, 34% on Mn and 15% on O; and the lowest mode of the waves that double the cell, at q = (1/2, 1/2, 0), is 67 cm⁻¹, with 50% of its kinetic energy on Ge, 22% on O and 22% on Mn. A mode can be low because its atoms are heavy, so these shares needn't show which atom is held most loosely.", "A separate calculation of its harmonic spectrum, by frozen waves, found no imaginary mode at its own wavevectors."]}, "run_times": {"this_property": ["Drawing of randomly displaced supercells: 3 s on 4 vCPUs (AMD EPYC).", "r²SCAN+U single point, 40 runs (spin-polarised): from 27 s (120 atoms, 4 k-points) to 2.3 min (200 atoms, 6 k-points) on 16 vCPUs, summing to 34 min.", "PBEsol+U single point, 2 runs (40 atoms, spin-polarised): 8 s (24 k-points) and 30 s (96 k-points) on 16 vCPUs (AMD EPYC).", "PBEsol+U relaxation (40 atoms, 24 k-points, spin-polarised, 5 steps): 22 s on 16 vCPUs (AMD EPYC).", "PBEsol+U single point with band energies, 2 runs (40 atoms, 96 k-points, spin-polarised): 34 s (bands at 15 k-points) and 68 s (bands at 107 k-points) on 16 vCPUs (AMD EPYC).", "PBEsol+U DFPT permittivity and Born charges with their ground state (40 atoms, 36 k-points, further k-points of its own for the field's response, spin-polarised): 2.6 min on 16 vCPUs (AMD EPYC).", "phono3py and FourPhonon, phonon Boltzmann transport with three-phonon scattering and randomly sampled four-phonon processes, after a fit of force constants to given forces (20 atoms, 350 three-phonon q-points): 5.8 min on 16 vCPUs (AMD EPYC).", "Together these used 12 vCPU-hours."]}}